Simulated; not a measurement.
{"formula": "SiTe", "space_group": "Cm", "property": "Bader charges", "method": {"name": "r²SCAN+rVV10, with Bader's analysis of the density", "program": "our DFT code", "known_error": "In our tests on over 100 crystals, our DFT code's and VASP's mean charges of an element differed by 0.01 e in the median, and by about 0.3 e at most, in perchlorates, where our DFT code's match a calculation with all the electrons."}, "notes": ["A Bader charge is not an oxidation state: in a salt it's usually smaller, and in an alloy it also counts how the atoms share the space.", "Our own script averages the atoms' charges, and gives any maximum of the density on a bond between two like atoms of a non-metal or metalloid to those atoms.", "The values leave out spin–orbit coupling.", "The remaining notes are on the crystal's structure and ground state.", "Without spin–orbit coupling, a narrow gap in r²SCAN+rVV10 of a compound of Sb, Te, Hg or Tl can be too wide as well as too narrow."], "caution": "The crystal's structure or ground state is in some doubt; see the notes after the results.", "values": {"mean_charges_e": {"Si": 0.51, "Te": -0.51}, "mean_basin_volumes_Å3": {"Si": 17.9, "Te": 43.6}}, "structure": {"cell": {"a": 4.872, "b": 13.994, "c": 4.088, "beta": 118.09}, "sites": [["Si", "2a", 0, 0, 0], ["Si", "2a", 0.2804, 0, 0.6528], ["Te", "4b", 0.1362, 0.3577, 0.7643]], "relaxed_in": "r²SCAN+rVV10", "starting_structure": "a calculated one from the Alexandria database"}, "ground_state": {"method": "r²SCAN+rVV10", "program": "our DFT code", "energy_above_hull_meV_per_atom": 113, "magnetic_order": "none"}, "notes_on_the_results": {"notes": ["The remaining notes are on the crystal's structure and ground state.", "Another structure of this formula, one from Alexandria in space group Cmc2_1, lies 55 meV per atom below the crystal."]}, "run_times": {"this_property": ["Our DFT code, r²SCAN+rVV10 single point with Bader charges (4 atoms, 320 k-points): 20 s on 4 vCPUs (AMD EPYC)."]}}